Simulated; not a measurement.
{"formula": "InAl2P3", "space_group": "Cc", "property": "piezoelectric response", "method": {"name": "r²SCAN, from the Berry phases and stresses of strained cells, the Born charges and the vibrations at Γ, at 0 K", "program": "dft", "known_error": "In our tests of r²SCAN on three crystals like wurtzite, d₃₃ was 2 to 20% from the measured one, and a soft crystal's coefficients, or those whose electrons' and atoms' parts largely cancel, can be much further off."}, "notes": ["The coefficients are the independent ones of one domain, in Voigt's notation, with x along a and y in the plane of a and b. e is for a held strain, and d for a free crystal.", "The remaining notes are on the crystal's structure and ground state.", "The gap in r²SCAN is typically 20 to 30% too narrow, by our tests."], "caution": "Some of these results are doubtful; see the notes after them.", "values": {"largest_longitudinal_e_C_per_m2": 0.03, "largest_longitudinal_d_pC_per_N": 0.3, "largest_shear_d_pC_per_N": 0.6, "size_of_hydrostatic_d_pC_per_N": 0.0, "largest_longitudinal_g_mV_m_per_N": 3.2, "largest_thickness_coupling_k2_percent": 0.0, "largest_shear_thickness_coupling_k2_percent": 0.0, "largest_clamped_film_e31f_C_per_m2": 0.03, "largest_harvesting_figure_GPa": 0.0, "e_C_per_m2": {"e11": -0.03, "e12": 0.02, "e13": 0.01, "e15": -0.01, "e24": -0.02, "e26": 0.03, "e31": -0.01, "e32": 0.0, "e33": 0.02, "e35": 0.0}, "d_pC_per_N": {"d11": -0.2, "d12": 0.2, "d13": 0.1, "d15": -0.2, "d24": -0.4, "d26": 0.4, "d31": -0.1, "d32": 0.0, "d33": 0.2, "d35": 0.0}, "elastic_constants_GPa": {"C11": 152, "C12": 53.2, "C13": 43.4, "C22": 153, "C23": 43.5, "C33": 161, "C44": 40.1, "C55": 39.7, "C66": 49.5, "C15": 13.6, "C25": -13.6, "C35": 0.1, "C46": -13.6}}, "structure": {"cell": {"a": 6.87, "b": 11.917, "c": 6.865, "beta": 109.34}, "sites": [["In", "4a", 0, 0.0863, 0], ["Al", "4a", 0.0002, 0.4172, 1], ["Al", "4a", 0.0006, 0.2535, 0.5005], ["P", "4a", 0.1067, 0.4179, 0.3673], ["P", "4a", 0.1331, 0.2609, 0.869], ["P", "4a", 0.137, 0.093, 0.3906]], "relaxed_in": "r²SCAN", "starting_structure": "a calculated one from the Alexandria database"}, "ground_state": {"method": "r²SCAN", "program": "dft", "energy_above_hull_meV_per_atom": 3, "magnetic_order": "none"}, "notes_on_the_results": {"notes": ["The longitudinal e is largest in size along (x, y, z) = (0.95, 0.00, 0.32), at −0.03 C/m². Of that, +0.82 comes from the electrons with the atoms held, and −0.85 from the atoms' shifts.", "A plate's most nearly longitudinal thickness vibration has a coupling k² of under 0.1%, however the plate is cut. A shear thickness vibration's k² is under 0.1% in any cut.", "In a film that its substrate holds in the plane, the transverse coefficient e₃₁,f, which is the charge on its faces for a stretch in the plane, is up to 0.03 C/m² in size, with the film's normal along (x, y, z) = (0.36, 0.70, 0.61). The harvesting figure e₃₁,f²/ε is under 0.1 GPa.", "In size, the largest longitudinal d is 0.3 pC/N, along (x, y, z) = (0.95, 0.00, 0.31). The largest voltage coefficient g of a plate with electrodes on its faces, which is d over the free crystal's permittivity, both along its normal, is 3.2 mV m/N, along (x, y, z) = (0.95, 0.00, 0.30). The largest shear coefficient of any cut is 0.6 pC/N in size, with the field along b, and the shear in a plane that contains the field. The hydrostatic coefficient, which is the polarisation that an equal pressure on all sides gives, is 0.0 pC/N in size.", "No total e here reaches 0.1 C/m², and two programs' values can differ by 0.02 C/m², so e and the figures that follow from it are rough."]}, "run_times": {"this_property": ["r²SCAN DFPT Γ-point phonons, permittivity and Born charges with their ground state (12 atoms, 4×4×4 k-mesh, 6×6×6 k-mesh for the field's response in a reduced basis): 7.5 min on 16 vCPUs (Intel Xeon).", "r²SCAN single point with Berry-phase polarisation, 9 runs (12 atoms, 4×4×4 k-mesh): 14 to 33 s each on 4 vCPUs (AMD EPYC), summing to 3.9 min.", "Together these used 2.3 vCPU-hours."]}}